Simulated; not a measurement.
{"formula": "Co3Cr4(PO4)6", "space_group": "P-1", "property": "surface energy and band edges", "of": {"face": "(0 1 1)", "terminations": ["O, with O at 0.48 Å, Co at 0.66 Å, P at 1.07 Å, Co at 1.17 Å and O at 1.41 Å beneath it as cut", "O, with O at 0.48 Å, P at 1.07 Å, Co at 1.17 Å and O at 1.41 Å beneath it as cut"]}, "method": {"name": "r²SCAN+U (U = 2.3 eV on Co and 1 eV on Cr) on a slab", "program": "dft"}, "notes": ["The cut isn't flat, but goes round some atoms.", "The cut breaks 7.0 Cr–O (2.02 to 2.09 Å) and 5.8 Co–O (2.02 to 2.21 Å) bonds per nm², for the two new faces together.", "The slab's two sides differ, so its energy and stress are their means, and any pair of numbers is in the order of the terminations.", "With a U, the d or f electrons at a face may have several states, and no other was sought.", "The slab is bare and stoichiometric. A learned potential (PET-OMat) chose its cut.", "The remaining notes are on the crystal's structure and ground state.", "In our tests on oxides, the gap in r²SCAN with a U missed measured ones by 0.5 eV on average, and was about as often too wide as too narrow.", "r²SCAN+U can choose the wrong magnetic order, or give one to a crystal that really has none."], "caution": "Some of these results are doubtful; see the notes after them.", "structure": {"cell": {"a": 6.296, "b": 7.875, "c": 9.274, "alpha": 105.27, "beta": 108.17, "gamma": 101.89}, "sites": [["Co", "1a", 0, 0, 0], ["Co", "2i", 0.2982, 0.814, 0.2956], ["Cr", "2i", 0.05, 0.7155, 0.5233], ["Cr", "2i", 0.3807, 0.4586, 0.1086], ["P", "2i", 0.0953, 0.5963, 0.8337], ["P", "2i", 0.22, 0.1462, 0.7655], ["P", "2i", 0.3905, 0.2352, 0.3665], ["O", "2i", 0.0083, 0.1847, 0.6544], ["O", "2i", 0.0714, 0.548, 0.6543], ["O", "2i", 0.1212, 0.7925, 0.9171], ["O", "2i", 0.1204, 0.5351, 0.16], ["O", "2i", 0.2076, 0.9467, 0.7028], ["O", "2i", 0.2205, 0.2003, 0.9399], ["O", "2i", 0.2474, 0.2875, 0.4652], ["O", "2i", 0.2657, 0.0374, 0.2373], ["O", "2i", 0.3159, 0.5428, 0.9185], ["O", "2i", 0.3709, 0.7595, 0.5087], ["O", "2i", 0.4459, 0.3699, 0.283], ["O", "2i", 0.4517, 0.2679, 0.7693]], "relaxed_in": "r²SCAN+U (U = 2.3 eV on Co and 1 eV on Cr)", "starting_structure": "a calculated one from the Materials Project", "slab": {"atoms": 222, "thickness_A": 28.0, "surface_cell": {"a": 6.3, "b": 13.66, "gamma": 84.7}}}, "values": {"mean_surface_energy_J_per_m2": null, "ionisation_energy_eV": null, "electron_affinity_eV": null}, "ground_state": {"method": "r²SCAN+U", "program": "dft", "energy_above_hull_meV_per_atom": 0, "magnetic_order": "antiferromagnetic"}, "notes_on_the_results": {"notes": ["As cut, the slab has an electric field inside, from a polar cut or from charge that passes between its sides, and it wasn't relaxed. Another termination of this face needn't have one. Such a field tilts a slab's levels, and makes its energy depend on its thickness. So its figures are unreliable, and none is given as a value."], "on_the_method": {"known_error": "None applies, since it gives no value."}}, "run_times": {"this_property": ["The learned potential PET-OMat, first guess at the structure, which DFT may not use (74 atoms): 25 s on 4 vCPUs (AMD EPYC).", "The learned potential PET-OMat, screening and relaxations of candidate slabs, 7 runs: from 7 s (at most 96 atoms) to 18 min (at most 200 atoms, 7 faces) on 16 vCPUs (AMD EPYC), summing to 39 min.", "r²SCAN+U relaxation in a fixed cell, 8 runs (spin-polarised): from 3.1 min (74 atoms, 24 k-points, 6 steps) to 31 min (148 atoms, 6 k-points, cell with vacuum, 8 steps) on 16 vCPUs (AMD EPYC), summing to 88 min.", "r²SCAN+U single point, 16 runs (spin-polarised): from 58 s (74 atoms, 24 k-points) to 22 min (222 atoms, 8 k-points, cell with vacuum) on 16 vCPUs (AMD EPYC), summing to 87 min.", "r²SCAN+U single point, 3 runs (spin-polarised, cell with vacuum): from 15 min (148 atoms, 12 k-points) to 79 min (222 atoms, 36 k-points) on 32 vCPUs (AMD EPYC), summing to 2.4 h.", "r²SCAN+U single point with band energies, 4 runs (spin-polarised): from 32 s (74 atoms, 12 k-points, bands at 1 k-point) to 26 min (222 atoms, 8 k-points, bands at 17 k-points, cell with vacuum) on 16 vCPUs (AMD EPYC), summing to 76 min.", "HSE06 single point with band energies (74 atoms, 6 k-points, bands at 3 k-points, spin-polarised): 1.7 min on 32 vCPUs (AMD EPYC).", "HSE06 single point, with its SCF unconverged, 3 runs (148 atoms, 2 k-points, spin-polarised, cell with vacuum): 45 to 64 min each on 32 vCPUs (Intel Xeon), summing to 2.8 h.", "HSE06 single point, 3 runs (148 atoms, 2 k-points, spin-polarised, cell with vacuum): 3.6 to 4.5 h each on 32 vCPUs (AMD EPYC), summing to 12 h.", "Together these used 644 vCPU-hours.", "These runs were for 5 cuts of its faces together."]}}